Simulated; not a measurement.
{"formula": "CdAl4O7", "space_group": "C2/c", "property": "relaxed structure and formation energy", "method": {"name": "r²SCAN", "program": "dft", "known_error": "On oxides and halides in our tests, it missed measured formation enthalpies by 0.07 eV per atom and volumes by 1% on average. Its competing phases and elements may have used any of our builds. Put on one zero, their energies agreed within 0.13 meV per atom in nine of ten, but about one magnetic run in fifty ended in another state."}, "notes": ["A learned potential took the relaxation's first steps, and DFT finished it. No distortion of lower symmetry was looked for, except any that an order of spins or orbitals brings, so the crystal may be unstable against one.", "The hull is built from a list of measured and predicted phases of these elements, in the same method. Most of those were relaxed by a learned potential and then loosely by DFT, which in a few left the potential's cell as it was.", "A label such as Al1 counts that element's sites, in the structure's order.", "The formation energy is relative to hcp Cd, fcc Al and O₂ molecules.", "Our list of phases has no other structure of this formula, so none was compared.", "The gap in r²SCAN is typically 20 to 30% too narrow, by our tests."], "values": {"formation_energy_eV_per_atom": -2.946, "energy_above_hull_meV_per_atom": 20, "cohesive_energy_eV_per_atom": 5.89, "band_gap_eV": 3.8, "gap_is_direct": true, "least_direct_gap_eV": 3.8, "density_g_per_cm3": 3.78, "volume_Å3_per_atom": 12.17, "magnetic_order": "none", "dimensions_of_bonding": 3, "is_polar": false, "nearest_neighbours_Å": {"Al–O": 1.73, "Cd–O": 2.25}, "neighbours": {"Cd": "5 O (2 at 2.25, 2 at 2.29 and 1 at 2.31 Å) [distorted CdO₅ trigonal bipyramid]", "Al1 and Al2": "4 O at 1.73 to 1.80 Å [AlO₄ tetrahedron, angles 100 to 118°]", "O1, O2 and O3": "2 Al at 1.73 to 1.76 Å (123 to 133° apart) and 1 Cd at 2.25 to 2.31 Å", "O4": "3 Al (1 at 1.78 and 2 at 1.80 Å)"}, "shortest_distances_of_other_pairs_Å": {"Al–Al": 2.92, "Cd–Al": 3.24}, "lowest_mixture_of_other_formulas": [{"formula": "Al2O3", "space_group": "R-3c", "share_of_atoms": 0.833, "formation_energy_eV_per_atom": -3.308, "structure_is_from": "the Materials Project"}, {"formula": "CdO", "space_group": "Fm-3m", "share_of_atoms": 0.167, "formation_energy_eV_per_atom": -1.257, "structure_is_from": "the Materials Project"}], "energy_above_that_mixture_meV_per_atom": 20}, "structure": {"cell": {"a": 12.629, "b": 8.854, "c": 5.417, "beta": 105.39}, "sites": [["Cd", "4e", 0, 0.2101, 0.25], ["Al", "8f", 0.1226, 0.4383, 0.7388], ["Al", "8f", 0.1578, 0.0835, 0.8159], ["O", "4e", 0, 0.4712, 0.25], ["O", "8f", 0.1144, 0.0652, 0.0963], ["O", "8f", 0.1162, 0.2504, 0.648], ["O", "8f", 0.1962, 0.4461, 0.0715]], "relaxed_in": "r²SCAN", "before_relaxation": {"source": "a calculated one from the Materials Project", "space_group": "C2/c", "cell": {"a": 12.638, "b": 8.859, "c": 5.418, "beta": 105.53}, "sites": [["Cd", "4e", 0, 0.2094, 0.25], ["Al", "8f", 0.1225, 0.4386, 0.7383], ["Al", "8f", 0.1581, 0.0836, 0.8152], ["O", "4e", 0, 0.4713, 0.25], ["O", "8f", 0.1147, 0.0647, 0.095], ["O", "8f", 0.1166, 0.2507, 0.6484], ["O", "8f", 0.196, 0.4461, 0.0714]]}}, "notes_on_the_results": {"notes": ["Through its 5 O, Cd shares corners with 10 Al. Through its 4 O, Al1 shares corners with 2 Cd and 6 Al (Al–O–Al 109 to 133°). Through its 4 O, Al2 shares corners with 3 Cd and 5 Al (Al–O–Al 122 to 133°).", "The relaxed crystal is itself among the listed phases, one from the Materials Project, and the Materials Project or the COD lists a sample in its space group.", "No moments survive from a start with parallel spins.", "The band gap is direct, at Γ."]}, "run_times": {"relaxation_and_ground_state": ["The learned potential PET-MAD, first guess at the structure, which DFT may not use (24 atoms): 11 s on 4 vCPUs (AMD EPYC).", "r²SCAN single point (24 atoms, 36 k-points, spin-polarised): 22 s on 4 vCPUs (Intel Xeon Platinum 8488C).", "r²SCAN single point (24 atoms, 147 k-points): 9 s on 16 vCPUs (AMD EPYC).", "r²SCAN relaxation (24 atoms, 36 k-points, 4 steps): 17 s on 4 vCPUs (Intel Xeon Platinum 8375C).", "r²SCAN single point with band energies, 2 runs (24 atoms, 36 k-points): 5 s (bands at 5 k-points) and 24 s (bands at 77 k-points) on 4 vCPUs.", "Together these used 7.7 vCPU-minutes."]}}